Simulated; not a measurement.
{"material": "AlN with Mg on 16.7% of the cation sites and Sn on 16.7% of the cation sites, stress-free", "wanted": "its permittivity, stiffness and piezoelectric constants", "series": ["AlN with 8 Mg on cation sites and 8 X on cation sites, in a cell of 48 formula units, stress-free: the element X changes", "AlN with 8 X on cation sites and 8 Sn on cation sites, in a cell of 48 formula units, stress-free: the element X changes", "AlN with n Mg on cation sites and n Sn on cation sites, in a cell of 48 formula units, stress-free: the number n changes"], "method": "Plane-wave PAW DFT in our DFT code, at 0 K, in a neutral periodic cell of 48 formula units, Al32Mg8Sn8N48, with a smooth cutoff centred at 570 eV (510 in HSE06). Structures were searched with the learned potential PET-MAD, and relaxed on the forces of r²SCAN+rVV10. The cations are in one fixed quasi-random arrangement. The cell's a and c are relaxed, and it keeps its hexagonal shape. Values in r²SCAN, PBEsol, LDA and HSE06 are each relaxed again in that functional, on its own lattice. Gaps are between the last filled and the first empty level on four k-points that include Γ, after a search for lower electronic states. Optical permittivities and Born charges are by perturbation theory, on k-points that our DFT code refines. The ions' harmonic response, the stiffness and the Berry phases are by finite differences on the k-point (¼, ¼, ¼), and in HSE06 on those four points.", "definitions": "Permittivities are relative and at fixed strain, stiffnesses are at fixed field, and piezoelectric constants are the proper ones. All are those of one domain, with no part from moving walls, hopping defects or a change of phase. Axis 3 is c, from a cation to the anion that it bonds along c, and the tensors are averaged about it. d33f = e33/C33 and e31f = e31 − e33·C13/C33 are a clamped film's, kt² = e33²/(e33² + ε₀·ε33·C33), and the sound speed is the longitudinal one at open circuit. The effective polar frequency is that at which one vibration with all the Born charges' strength would give the ions' part of the permittivity. The shifts are means along axis 3, for a field or a strain along it, and linearity is tested only there. Coordinations are Hoppe's effective ones.", "known_errors": ["Mean errors of r²SCAN+rVV10 against measurements at room temperature, with marks that were set beforehand: undoped wurtzites' stiffness, 5% on 15 values (mark 10%); undoped wurtzites' piezoelectric constants, 17% on 6 values (mark 20%); undoped wurtzites' static permittivity, 8% on 5 values (mark 15%); AlScN's stiffness, 5% on 14 values (mark 10%) and 8% on 6 changes with doping (mark 50%); AlScN's piezoelectric constants e, 10% on 11 values (mark 20%) and 22% on 2 changes with doping (mark 50%); AlScN's piezoelectric constants d, 13% on 7 values (mark 30%); d33 in wurtzite alloys other than AlScN, 57% on 4 values (mark 30%), which misses; their gain in d33, 37% on 6 changes with doping (mark 50%); AlN alloys' coupling, 36% on 7 values (mark 30%) and 65% on 2 changes with doping (mark 50%), which misses; AlN alloys' sound speed, 6% on 5 values (mark 7%) and 20% on 3 changes with doping (mark 50%); AlN alloys' static permittivity, 19% on 8 values (mark 20%); wurtzites' optical permittivity, 12% on 11 values (mark 10%) and 37% on 5 changes with doping (mark 50%), which misses.", "For AlN and its alloys alone, the sizes were off by these amounts: static permittivity −35 to +15% (9 values); constants e −13 to +24% (14 values); constants d −22 to +28% (9 values); coupling −4 to +94% (7 values); stiffness −16 to +14% (19 values); optical permittivity −6 to −3% (3 values).", "Most alloys' measured values are films' or resonators', and laboratories differ by up to about half, so that error may not all be the method's. Strained films, GaN's piezoelectric constants and hosts other than AlN, GaN and ZnO weren't checked against measurements.", "Against denser k-meshes, in three alloys, the semilocal permittivities, stiffnesses and e33 moved by 0.2% at most, and the shears' e by under 2%.", "In 8 polar cells VASP, along our DFT code's patterns of shifts, differed on average by 12.6% in the ions' part of ε33, 1.2% in e33 and 0.3% in C33.", "In 12 nitride alloys, the standard deviation between two or three quasi-random arrangements was 0 to 8% in e33, 1 to 12% in d33f and 0 to 5% in ε33."], "phases": {"wurtzite": {"static_permittivity_33": {"r²SCAN+rVV10": 10.25, "r²SCAN": 10.27, "PBEsol": 11.04, "LDA": 10.71, "HSE06": 10.08}, "static_permittivity_11": {"r²SCAN+rVV10": 8.69, "r²SCAN": 8.72, "PBEsol": 9.35, "LDA": 9.09, "HSE06": 8.56}, "optical_permittivity_33": {"r²SCAN+rVV10": 4.94, "r²SCAN": 4.92, "PBEsol": 5.46, "LDA": 5.32, "HSE06": 4.73}, "optical_permittivity_11": {"r²SCAN+rVV10": 4.71, "r²SCAN": 4.7, "PBEsol": 5.18, "LDA": 5.05, "HSE06": 4.54}, "e33_C_per_m2": {"r²SCAN+rVV10": 1.55, "r²SCAN": 1.49, "PBEsol": 1.57, "LDA": 1.65, "HSE06": 1.53}, "e31_C_per_m2": {"r²SCAN+rVV10": -0.64, "r²SCAN": -0.61, "PBEsol": -0.66, "LDA": -0.69, "HSE06": -0.63}, "e15_C_per_m2": {"r²SCAN+rVV10": -0.37, "r²SCAN": -0.35, "PBEsol": -0.39, "LDA": -0.41, "HSE06": -0.37}, "d33_pm_per_V": {"r²SCAN+rVV10": 6.9, "r²SCAN": 6.6, "PBEsol": 7.7, "LDA": 7.7, "HSE06": 6.8}, "d31_pm_per_V": {"r²SCAN+rVV10": -2.9, "r²SCAN": -2.8, "PBEsol": -3.3, "LDA": -3.3, "HSE06": -2.9}, "d15_pm_per_V": {"r²SCAN+rVV10": -3.9, "r²SCAN": -3.6, "PBEsol": -4.5, "LDA": -4.6, "HSE06": -3.8}, "d33f_pm_per_V": {"r²SCAN+rVV10": 5.02, "r²SCAN": 4.85, "PBEsol": 5.46, "LDA": 5.45, "HSE06": 4.94}, "e31f_C_per_m2": {"r²SCAN+rVV10": -1.14, "r²SCAN": -1.09, "PBEsol": -1.19, "LDA": -1.26, "HSE06": -1.12}, "thickness_coupling_kt2_percent": {"r²SCAN+rVV10": 7.9, "r²SCAN": 7.4, "PBEsol": 8.1, "LDA": 8.6, "HSE06": 7.8}, "C33_GPa": {"r²SCAN+rVV10": 309, "r²SCAN": 308, "PBEsol": 288, "LDA": 302, "HSE06": 310}, "C11_GPa": {"r²SCAN+rVV10": 330, "r²SCAN": 329, "PBEsol": 307, "LDA": 322, "HSE06": 332}, "C12_GPa": {"r²SCAN+rVV10": 125, "r²SCAN": 122, "PBEsol": 120, "LDA": 128, "HSE06": 125}, "C13_GPa": {"r²SCAN+rVV10": 100, "r²SCAN": 98, "PBEsol": 98, "LDA": 104, "HSE06": 100}, "C44_GPa": {"r²SCAN+rVV10": 96, "r²SCAN": 96, "PBEsol": 87, "LDA": 91, "HSE06": 97}, "sound_speed_along_c_km_per_s": {"r²SCAN+rVV10": 9.1, "r²SCAN": 9.08, "PBEsol": 8.82, "LDA": 8.96, "HSE06": 9.1}, "gap_eV": {"r²SCAN+rVV10": 1.9, "r²SCAN": 1.9, "PBEsol": 1.42, "LDA": 1.56, "HSE06": 2.77}, "lattice_constants_A": {"r²SCAN+rVV10": [3.208, 5.134], "r²SCAN": [3.213, 5.143], "PBEsol": [3.216, 5.146], "LDA": [3.19, 5.104], "HSE06": [3.208, 5.13]}, "what_explains_them_in_r²SCAN+rVV10": {"c_over_a": 1.601, "mean_u": 0.3819, "least_and_most_buckling_of_a_column_A": [0.45, 0.71], "volume_per_cation_site_A3": 22.88, "density_g_per_cm3": 4.053, "by_element": {"Al": {"coordination": 3.9, "bond_A": 1.9, "bader_charge_e": 2.49, "born_charge_11_33_e": [2.56, 2.67], "shift_against_N_pm_per_MV_per_cm": 0.21, "shift_against_N_pm_per_percent_of_strain": 0.8}, "Mg": {"coordination": 3.9, "bond_A": 2.053, "bader_charge_e": 1.69, "born_charge_11_33_e": [1.82, 1.98], "shift_against_N_pm_per_MV_per_cm": 0.26, "shift_against_N_pm_per_percent_of_strain": 1.28}, "Sn": {"coordination": 3.9, "bond_A": 2.048, "bader_charge_e": 2.02, "born_charge_11_33_e": [3.19, 3.49], "shift_against_N_pm_per_MV_per_cm": 0.35, "shift_against_N_pm_per_percent_of_strain": 1.65}, "N": {"coordination": 3.8, "bond_A": 1.939, "bader_charge_e": -2.28, "born_charge_11_33_e": [-2.54, -2.69]}}, "largest_shear_stress_that_the_held_shape_leaves_GPa": 0.4, "effective_polar_frequency_11_33_per_cm": [599, 549], "ions'_part_of_the_permittivity_33": {"linear": 5.31, "between fields of ±1 MV/cm": 5.3}, "with_the_ions_clamped": {"e33_C_per_m2": -0.43, "C33_GPa": 419}, "ions'_part_of_e33_C_per_m2": {"linear": 1.99, "between strains of ±0.5%": 1.99}}}}, "changes": {"from": "AlN, stress-free", "the wurtzite phase's static permittivity along c": {"r²SCAN+rVV10": 1.1, "r²SCAN": 1.1, "PBEsol": 1.25, "LDA": 1.18, "HSE06": 0.93, "methods_agree_on_the_sign": "yes"}, "the wurtzite phase's e33, in C/m²": {"r²SCAN+rVV10": 0.04, "r²SCAN": 0.03, "PBEsol": -0.02, "LDA": 0.01, "HSE06": 0.0, "methods_agree_on_the_sign": "no"}, "the wurtzite phase's d33 with its plane clamped, in pm/V": {"r²SCAN+rVV10": 1.1, "r²SCAN": 1.04, "PBEsol": 0.98, "LDA": 1.02, "HSE06": 0.92, "methods_agree_on_the_sign": "yes"}, "the wurtzite phase's thickness coupling kt², in %": {"r²SCAN+rVV10": 1.1, "r²SCAN": 1.0, "PBEsol": 0.5, "LDA": 0.7, "HSE06": 0.7, "methods_agree_on_the_sign": "yes"}, "the wurtzite phase's C33, in GPa": {"r²SCAN+rVV10": -75, "r²SCAN": -76, "PBEsol": -66, "LDA": -69, "HSE06": -71, "methods_agree_on_the_sign": "yes"}}, "r²SCAN+rVV10_structure_of_the_wurtzite_phase": {"cell_A": [[9.623, 0.0, 0.0], [0.0, 11.112, 0.0], [0.0, 0.0, 10.268]], "fractional_positions": {"Al": "0.9933 0.0062 0.9962; 0.1658 0.2416 0.0017; 0.0031 0.1607 0.2483; 0.9943 0.0058 0.5011; 0.1610 0.2484 0.5024; 0.9991 0.1678 0.7477; 0.1632 0.4091 0.7486; 0.9952 0.6728 0.2588; 0.1640 0.9297 0.2505; 0.9962 0.4974 0.5133; 0.9909 0.6672 0.7464; 0.1653 0.9272 0.7493; 0.3288 0.1653 0.2559; 0.5013 0.4091 0.2513; 0.5048 0.2447 0.5022; 0.3369 0.4954 0.0004; 0.5057 0.7521 0.9880; 0.5041 0.9268 0.2554; 0.5116 0.7584 0.5105; 0.4997 0.9148 0.7486; 0.8332 0.2421 0.9915; 0.6676 0.1580 0.2554; 0.6691 0.9977 0.5009; 0.8328 0.2431 0.5064; 0.6671 0.1631 0.7413; 0.8290 0.4124 0.7453; 0.6613 0.5015 0.9908; 0.8348 0.9239 0.2540; 0.6704 0.5003 0.5125; 0.8309 0.7559 0.5080; 0.6693 0.6680 0.7509; 0.8354 0.9220 0.7499", "Mg": "0.1672 0.4067 0.2506; 0.3393 0.9997 0.9981; 0.3388 0.0051 0.4959; 0.3329 0.1622 0.7388; 0.5042 0.4124 0.7485; 0.3392 0.6690 0.7556; 0.6684 0.9952 0.9945; 0.8266 0.7605 0.9923", "Sn": "0.9983 0.4955 0.9931; 0.1627 0.7600 0.9903; 0.1622 0.7609 0.5097; 0.4998 0.2465 0.9962; 0.3355 0.6679 0.2397; 0.3330 0.4897 0.5071; 0.8346 0.4083 0.2555; 0.6720 0.6722 0.2508", "N": "0.9977 0.0008 0.1872; 0.1634 0.2358 0.1860; 0.9955 0.1680 0.4357; 0.1496 0.4149 0.4477; 0.9995 0.0052 0.6851; 0.1506 0.2536 0.6845; 0.9996 0.1712 0.9371; 0.1761 0.4087 0.9408; 0.9980 0.5131 0.1944; 0.1542 0.7585 0.1994; 0.9894 0.6603 0.4447; 0.1510 0.9264 0.4321; 0.9962 0.4994 0.6989; 0.1519 0.7562 0.7067; 0.9951 0.6654 0.9289; 0.1550 0.9308 0.9348; 0.3351 0.9999 0.2082; 0.5040 0.2459 0.2027; 0.3317 0.1872 0.4384; 0.5166 0.4153 0.4367; 0.3327 0.9827 0.6919; 0.5138 0.2433 0.6801; 0.3232 0.1715 0.9399; 0.4996 0.4245 0.9485; 0.3442 0.4914 0.1894; 0.5045 0.7647 0.1803; 0.3447 0.6728 0.4447; 0.5164 0.9094 0.4364; 0.3208 0.4945 0.7010; 0.5146 0.7511 0.6881; 0.3385 0.6608 0.9624; 0.5010 0.9042 0.9300; 0.6697 0.0000 0.2007; 0.8332 0.2373 0.1831; 0.6714 0.1651 0.4396; 0.8325 0.4138 0.4554; 0.6698 0.9987 0.6864; 0.8341 0.2488 0.6898; 0.6756 0.1703 0.9277; 0.8207 0.4084 0.9377; 0.6601 0.4948 0.1833; 0.8455 0.7601 0.1976; 0.6698 0.6639 0.4513; 0.8358 0.9165 0.4427; 0.6798 0.5067 0.6908; 0.8333 0.7531 0.6911; 0.6590 0.6592 0.9381; 0.8462 0.9264 0.9285"}}, "run_times": ["one phase's search with PET-MAD, and its r²SCAN+rVV10 relaxations in our DFT code, 2 runs (96 atoms): 130 s each on 8 vCPUs (Intel Xeon).", "r²SCAN+rVV10 relaxations and responses to fields and strains, for 1 phase, in our DFT code (96 atoms): 1,266 s on 16 vCPUs (Intel Xeon).", "the phases relaxed again in r²SCAN, in our DFT code, with steps from PET-MAD (96 atoms): 94 s on 8 vCPUs (AMD EPYC).", "r²SCAN relaxations and responses to fields and strains, for 1 phase, in our DFT code (96 atoms): 1,629 s on 16 vCPUs (Intel Xeon).", "the phases relaxed again in PBEsol, in our DFT code, with steps from PET-MAD (96 atoms): 47 s on 8 vCPUs (Intel Xeon).", "PBEsol relaxations and responses to fields and strains, for 1 phase, in our DFT code (96 atoms): 1,445 s on 16 vCPUs (Intel Xeon).", "the phases relaxed again in LDA, in our DFT code, with steps from PET-MAD (96 atoms): 96 s on 8 vCPUs (AMD EPYC).", "LDA relaxations and responses to fields and strains, for 1 phase, in our DFT code (96 atoms): 617 s on 16 vCPUs (AMD EPYC).", "HSE06 relaxations and responses to fields and strains, for 1 phase, in our DFT code (96 atoms): 9,242 s on 16 vCPUs (Intel Xeon)."]}